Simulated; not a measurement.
{"material": "amorphous SiO₂/largely crystalline HfO₂ with an oxide layer of 50% Ba and 50% Nb", "family": "dipole layers between amorphous silica and largely crystalline hafnia", "design": {"dopant": "Ba", "codopant": "Nb", "share": 50}, "added_cations_1e14_per_cm2": {"Ba": 3.63, "Nb": 3.63}, "method": "Learned potentials made this structure. NEP89 quenched the two films, and PET-MAD relaxed them, and then, with every mass set to 25 u, melted the middle of the stack at 5000 K, held it at 3200 K for 4.5 ps, cooled it to 1400 K in 9 ps and then to 100 K, and relaxed it. r²SCAN at 500 eV (PAW, Γ point, dipole correction) then relaxed it for up to 12 steps, towards 0.12 eV/Å. Atoms tagged 0 stayed where the potentials put them, and those tagged 2 moved as one body. The undoped stacks' and crystalline oxides' values were calculated beforehand in the DFT code, with the same PAW files. A threshold shift is the vacuum step of a blank, which is the same stack with a layer of HfO₂, less this stack's.", "check_against_measurements": "This method missed its check: for six elements, differences between mean shifts were 0.32 V off, where 0.25 was allowed and predicting no change gives 0.44. That supports a large change's direction, and not its size. The other quantities are unchecked. No measured shift was compared for Ba. No measured shift was compared for Nb.", "limits": "There is no silicon channel, gate metal or fixed charge, and the layer was put at the interface by hand. The potentials have no explicit long-range electrostatics. PET-MAD's energies favour large dipoles more than r²SCAN's do, so it probably exaggerates differences between layers. The slab's free faces can set its gap. The melt's height is fixed by an assumed volume for each oxide, which the added thickness mostly repeats.", "note": "This is one small glass. Its step scatters from glass to glass by 0.6 to 1.2 V, depending on the layer, so only the mean of many is a prediction. A state's shares are as the DFT code divides it among the atoms, and another division would give other shares.", "zero_of_the_shifts": "The blank only adds HfO₂ to HfO₂, which should shift nothing, yet its vacuum step lies 0.26 ± 0.05 V from that of the stack with no layer, for an unknown cause. So the zero of these shifts is unsure by about that much, and those from the blank were mostly more negative than the measured ones.", "threshold_shift_of_all_cells_V": {"mean": -0.804, "standard_error": 0.074, "cells": 128, "mean_from_the_stack_with_no_layer": -0.539}, "r2SCAN": {"vacuum_step_hafnia_less_silica_eV": 0.385, "slab_gap_eV": 3.605, "highest_filled_state_shares": {"Si": 0.0, "O": 0.95, "Hf": 0.05, "Ba": 0.0, "Nb": 0.0}, "lowest_empty_state_shares": {"Si": 0.01, "O": 0.31, "Hf": 0.04, "Ba": 0.02, "Nb": 0.62}, "threshold_shift_V": -1.79, "largest_force_left_eV_per_angstrom": 0.118, "dopants": {"Ba": {"effective_coordination_number": 4.79, "oxygen_bond_angstrom": 2.634, "share_of_its_oxygens_on_Si": 0.22, "share_of_its_oxygens_on_Hf": 0.5}, "Nb": {"effective_coordination_number": 4.18, "oxygen_bond_angstrom": 1.892, "share_of_its_oxygens_on_Si": 0.06, "share_of_its_oxygens_on_Hf": 0.53}}, "Si_O_Si_bridges": 47, "oxygens_on_one_Si": 2, "O_O_bonds": 0}, "structure_from_the_learned_potentials": {"cell_angstrom": [10.5, 10.5, 30.0], "elements": "Si O Si O O Si Si O Si O O O O Si O Si O O O O Si O Si O O Si Si Si O O O O Si O O Si O O O Si O O O Si O Si O O O O O O O Si Si O O O O O O O Si Si Si O Si O O Si O O O Hf O O O Hf Hf O Hf O O O O O O O O O O Hf O O O Hf O O O Hf O O O O O Hf O O O Hf O Hf O Hf Hf O Hf O O O O O Hf Hf O Hf Hf O O O Hf O Hf Hf O O Hf O O O Hf O Hf Hf Ba O O O O O O Nb O O O Ba O Ba O Ba O Nb Nb O O Nb", "tags": "0000110001101111111110100001111010101101010011010100110011100000000011001221112122121221222111111121221122212212212212111222111122122112212221111111111111111111111111", "positions_angstrom": [[4.75, 7.036, 8.79], [2.42, 5.132, 6.044], [0.911, 1.338, 6.309], [9.968, 1.146, 5.54], [8.176, 0.595, 12.13], [7.22, 5.537, 9.473], [4.015, 5.354, 6.422], [6.361, 6.863, 9.0], [9.177, 10.267, 5.973], [10.259, 7.926, 10.045], [5.525, 0.76, 12.025], [8.077, 5.046, 8.143], [1.709, 3.535, 12.965], [4.176, 0.691, 11.143], [6.129, 4.625, 10.302], [0.218, 8.058, 11.614], [2.638, 4.29, 10.595], [10.101, 6.7, 12.26], [4.508, 0.792, 9.56], [2.063, 8.949, 9.416], [1.586, 4.778, 9.491], [4.184, 5.686, 8.031], [2.939, 8.516, 10.676], [8.884, 2.545, 8.255], [4.571, 6.675, 5.634], [6.017, 2.934, 6.397], [1.333, 4.062, 6.638], [6.926, 1.426, 11.555], [1.862, 7.86, 11.742], [6.425, 5.463, 12.926], [3.604, 9.713, 11.493], [9.097, 10.41, 7.613], [0.134, 3.061, 13.198], [2.568, 8.235, 5.653], [3.095, 1.807, 11.556], [8.727, 3.839, 7.282], [10.282, 9.517, 12.13], [7.002, 1.293, 9.928], [7.56, 3.459, 6.192], [9.679, 5.346, 11.37], [10.188, 4.301, 6.645], [6.922, 2.94, 12.091], [1.618, 2.688, 5.803], [0.97, 7.788, 9.006], [1.706, 6.356, 9.117], [9.717, 0.49, 11.65], [4.386, 8.223, 7.73], [0.05, 1.659, 12.375], [6.209, 0.022, 7.649], [9.823, 0.694, 10.046], [0.701, 8.116, 7.471], [10.209, 9.089, 5.453], [0.129, 4.723, 10.214], [2.951, 3.387, 11.908], [6.171, 10.5, 6.019], [0.667, 1.459, 7.909], [8.33, 5.803, 10.635], [4.413, 3.96, 12.334], [4.087, 7.426, 10.257], [5.818, 1.536, 5.558], [7.659, 10.104, 5.443], [1.819, 3.884, 8.159], [4.148, 8.184, 6.107], [5.887, 1.155, 8.759], [1.2, 8.951, 6.167], [4.926, 4.071, 6.005], [9.696, 1.158, 8.499], [5.078, 9.391, 5.518], [9.643, 4.227, 12.544], [6.011, 4.293, 11.942], [1.77, 10.483, 6.179], [5.759, 2.565, 7.968], [7.536, 7.698, 17.111], [4.369, 2.521, 24.133], [0.368, 9.525, 22.544], [3.41, 0.87, 17.093], [8.065, 4.139, 16.847], [5.415, 9.551, 20.425], [7.035, 7.771, 23.03], [0.158, 6.756, 15.826], [4.371, 6.02, 24.131], [3.226, 0.772, 24.554], [9.504, 4.322, 20.667], [5.668, 7.769, 24.502], [0.368, 4.158, 16.882], [0.371, 6.023, 22.544], [5.619, 9.524, 22.546], [9.51, 0.804, 20.392], [0.416, 4.271, 24.499], [8.145, 2.521, 22.741], [8.147, 6.021, 22.739], [2.789, 4.262, 19.185], [9.31, 9.384, 18.689], [1.531, 7.805, 20.839], [4.289, 4.227, 20.631], [5.333, 6.029, 20.462], [6.836, 4.142, 20.788], [4.245, 0.805, 20.624], [8.475, 4.271, 24.552], [0.122, 6.059, 20.42], [5.616, 2.522, 22.545], [3.227, 7.772, 24.554], [1.592, 2.49, 19.005], [9.502, 7.813, 20.656], [0.366, 2.52, 22.541], [9.62, 2.52, 24.129], [3.224, 4.272, 24.557], [2.817, 5.967, 14.989], [5.666, 4.27, 24.502], [9.623, 9.52, 24.132], [1.503, 0.747, 20.896], [9.62, 6.02, 24.129], [0.419, 0.772, 24.501], [8.098, 4.431, 19.162], [1.784, 4.271, 23.028], [2.897, 9.522, 22.742], [2.816, 0.746, 19.151], [5.619, 6.021, 22.545], [9.168, 1.075, 16.99], [6.657, 5.958, 18.921], [1.51, 4.286, 20.893], [8.477, 0.773, 24.556], [4.371, 9.521, 24.131], [7.034, 0.771, 23.031], [4.284, 7.792, 20.736], [0.136, 9.537, 20.392], [8.004, 7.784, 19.178], [6.807, 0.826, 20.88], [2.894, 2.522, 22.743], [2.898, 6.02, 22.742], [5.486, 2.464, 20.414], [5.667, 0.773, 24.503], [1.783, 0.77, 23.027], [2.832, 7.812, 19.2], [6.824, 9.6, 18.942], [8.146, 9.522, 22.748], [1.786, 7.771, 23.028], [6.792, 7.764, 20.853], [8.477, 7.768, 24.556], [0.418, 7.772, 24.5], [7.033, 4.271, 23.028], [9.197, 6.078, 18.869], [8.191, 0.713, 18.854], [0.168, 2.568, 20.421], [8.533, 6.149, 14.774], [3.995, 6.095, 18.939], [8.4, 9.051, 14.916], [2.916, 4.536, 17.202], [9.26, 2.759, 18.764], [1.45, 5.979, 18.908], [6.603, 2.143, 18.588], [5.085, 1.696, 17.11], [5.739, 7.938, 15.032], [4.166, 2.555, 18.776], [5.18, 3.019, 15.958], [0.276, 9.318, 16.48], [6.245, 0.275, 16.41], [4.268, 6.914, 13.273], [1.481, 9.613, 18.867], [5.206, 5.551, 16.665], [2.465, 7.59, 17.144], [9.525, 2.995, 16.645], [6.924, 9.019, 15.939], [10.045, 2.883, 14.681], [4.016, 9.482, 18.92], [1.746, 5.955, 16.485]]}, "structure_after_r2SCAN": {"cell_angstrom": [10.5, 10.5, 30.0], "elements": "Si O Si O O Si Si O Si O O O O Si O Si O O O O Si O Si O O Si Si Si O O O O Si O O Si O O O Si O O O Si O Si O O O O O O O Si Si O O O O O O O Si Si Si O Si O O Si O O O Hf O O O Hf Hf O Hf O O O O O O O O O O Hf O O O Hf O O O Hf O O O O O Hf O O O Hf O Hf O Hf Hf O Hf O O O O O Hf Hf O Hf Hf O O O Hf O Hf Hf O O Hf O O O Hf O Hf Hf Ba O O O O O O Nb O O O Ba O Ba O Ba O Nb Nb O O Nb", "tags": "0000110001101111111110100001111010101101010011010100110011100000000011001221112122121221222111111121221122212212212212111222111122122112212221111111111111111111111111", "positions_angstrom": [[4.75, 7.036, 8.79], [2.42, 5.132, 6.044], [0.911, 1.338, 6.309], [9.968, 1.146, 5.54], [8.197, 0.578, 12.109], [7.23, 5.536, 9.47], [4.015, 5.354, 6.422], [6.361, 6.863, 9.0], [9.177, 10.267, 5.973], [10.254, 7.874, 10.035], [5.542, 0.77, 12.002], [8.077, 5.046, 8.143], [1.801, 3.572, 12.826], [4.185, 0.677, 11.124], [6.154, 4.589, 10.24], [0.224, 8.016, 11.605], [2.755, 4.322, 10.512], [10.139, 6.645, 12.254], [4.521, 0.747, 9.539], [2.064, 8.929, 9.458], [1.631, 4.794, 9.486], [4.184, 5.686, 8.031], [2.946, 8.475, 10.724], [8.884, 2.545, 8.255], [4.571, 6.675, 5.634], [6.017, 2.934, 6.397], [1.333, 4.062, 6.638], [6.955, 1.433, 11.541], [1.858, 7.83, 11.761], [6.517, 5.507, 12.787], [3.618, 9.702, 11.509], [9.097, 10.41, 7.613], [0.278, 3.019, 13.077], [2.568, 8.235, 5.653], [3.099, 1.804, 11.467], [8.727, 3.839, 7.282], [10.279, 9.484, 12.056], [7.014, 1.277, 9.91], [7.56, 3.459, 6.192], [9.695, 5.302, 11.363], [10.188, 4.301, 6.645], [7.013, 2.952, 12.028], [1.618, 2.688, 5.803], [0.97, 7.788, 9.006], [1.723, 6.362, 9.074], [9.736, 0.46, 11.629], [4.386, 8.223, 7.73], [0.135, 1.601, 12.311], [6.209, 0.022, 7.649], [9.818, 0.682, 10.026], [0.701, 8.116, 7.471], [10.209, 9.089, 5.453], [0.181, 4.715, 10.209], [3.06, 3.4, 11.811], [6.171, 10.5, 6.019], [0.667, 1.459, 7.909], [8.367, 5.784, 10.606], [4.533, 3.831, 12.258], [4.108, 7.428, 10.253], [5.818, 1.536, 5.558], [7.659, 10.104, 5.443], [1.819, 3.884, 8.159], [4.148, 8.184, 6.107], [5.887, 1.155, 8.759], [1.2, 8.951, 6.167], [4.926, 4.071, 6.005], [9.696, 1.158, 8.499], [5.078, 9.391, 5.518], [9.712, 4.147, 12.498], [6.068, 4.295, 11.895], [1.77, 10.483, 6.179], [5.759, 2.565, 7.968], [9.13, 7.5, 17.029], [5.908, 2.368, 23.98], [1.908, 9.372, 22.391], [4.771, 0.738, 16.95], [9.324, 4.046, 16.965], [6.896, 9.378, 20.253], [8.574, 7.618, 22.877], [1.526, 6.757, 15.927], [5.91, 5.867, 23.978], [4.765, 0.619, 24.401], [11.019, 4.188, 20.553], [7.207, 7.617, 24.349], [1.637, 3.903, 16.512], [1.91, 5.87, 22.391], [7.158, 9.371, 22.393], [11.021, 0.66, 20.33], [1.955, 4.118, 24.346], [9.684, 2.368, 22.588], [9.686, 5.869, 22.586], [4.247, 4.095, 19.03], [10.756, 9.285, 18.641], [3.053, 7.64, 20.67], [5.768, 4.062, 20.489], [6.792, 5.868, 20.33], [8.308, 3.972, 20.662], [5.752, 0.643, 20.47], [10.014, 4.118, 24.399], [1.64, 5.923, 20.286], [7.155, 2.37, 22.392], [4.766, 7.619, 24.4], [2.996, 2.334, 18.84], [11.013, 7.665, 20.552], [1.905, 2.367, 22.388], [11.16, 2.367, 23.976], [4.764, 4.119, 24.404], [3.933, 5.798, 14.724], [7.206, 4.117, 24.349], [11.162, 9.367, 23.979], [3.023, 0.583, 20.741], [11.159, 5.867, 23.976], [1.958, 0.619, 24.348], [9.564, 4.342, 19.098], [3.323, 4.119, 22.875], [4.436, 9.369, 22.589], [4.271, 0.592, 19.015], [7.158, 5.868, 22.392], [10.542, 0.904, 16.885], [8.129, 5.85, 18.837], [3.022, 4.153, 20.728], [10.016, 0.62, 24.404], [5.91, 9.369, 23.978], [8.573, 0.618, 22.878], [5.769, 7.638, 20.544], [1.642, 9.387, 20.277], [9.513, 7.633, 19.077], [8.346, 0.636, 20.677], [4.433, 2.369, 22.59], [4.437, 5.867, 22.589], [6.931, 2.312, 20.262], [7.206, 0.62, 24.35], [3.322, 0.618, 22.874], [4.321, 7.65, 19.005], [8.241, 9.406, 18.657], [9.685, 9.369, 22.595], [3.325, 7.618, 22.875], [8.283, 7.67, 20.716], [10.016, 7.616, 24.403], [1.957, 7.62, 24.347], [8.572, 4.118, 22.875], [10.695, 5.949, 18.766], [9.601, 0.558, 18.874], [1.629, 2.426, 20.297], [9.976, 5.968, 15.083], [5.45, 5.894, 18.794], [9.702, 8.959, 14.875], [4.274, 4.369, 17.022], [10.613, 2.579, 18.705], [2.897, 5.843, 18.705], [7.964, 1.886, 18.429], [6.473, 1.533, 16.954], [7.099, 7.779, 15.159], [5.57, 2.416, 18.645], [6.587, 2.856, 15.802], [1.662, 9.277, 16.419], [7.554, 0.138, 16.185], [5.229, 7.477, 13.531], [2.946, 9.435, 18.704], [6.596, 5.353, 16.479], [4.062, 7.388, 16.918], [10.705, 2.81, 16.599], [8.32, 8.877, 16.007], [10.435, 2.883, 14.621], [5.482, 9.34, 18.76], [3.126, 5.802, 16.357]]}, "run_times": ["melt and quench of 2 cells with the learned potential PET-MAD, 64 runs (166 atoms): 2,887 to 5,037 s each on 4 vCPUs (AMD EPYC, Intel Xeon).", "r²SCAN relaxation, 128 runs (166 atoms): 111 to 1,310 s each on 16 vCPUs (AMD EPYC, Intel Xeon).", "HSE06 single point, 4 runs (166 atoms): 377 to 458 s each on 16 vCPUs (AMD EPYC)."]}